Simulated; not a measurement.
{"formula": "FeRuPtGa", "space_group": "F-43m", "property": "plasma frequency and Fermi velocity", "method": {"name": "r²SCAN", "program": "The DFT code and BoltzTraP2 26.3.1", "known_error": "In our tests on 28 metals, its plasma frequencies missed the measured ones by 13% in the median and were mostly too high, most of all in the magnets Fe and FeSn, at 1.7 and 2.6 times the measured."}, "notes": ["BoltzTraP2 interpolated the bands from 120 irreducible k-points. The sums over the Fermi surface are at 300 K, without spin–orbit coupling. The plasma frequency is Drude's, unscreened. All electrons are taken to have one mean free path λ, which isn't calculated. Correlations that make electrons heavier are left out.", "These are the figures of the magnetic order that is given, and can change much with that order.", "The remaining notes are on the crystal's structure and ground state.", "The magnetic orders were compared without spin–orbit coupling, which is strong on Ru, and can change which is lowest.", "r²SCAN can give a metal moments that are too large, or that the real one lacks, and can choose the wrong order."], "values": {"plasma_frequency_eV": 4.44, "rms_fermi_velocity_1e5_m_per_s": 5.4, "resistivity_times_mean_free_path_1e-16_ohm_m2": 17.6, "spin_polarisation_of_current_percent": 74}, "structure": {"cell": {"a": 6.044}, "sites": [["Fe", "4a", 0, 0, 0], ["Ru", "4c", 0.25, 0.25, 0.25], ["Pt", "4d", 0.75, 0.75, 0.75], ["Ga", "4b", 0.5, 0.5, 0.5]], "relaxed_in": "r²SCAN", "starting_structure": "a calculated one from the Alexandria database"}, "ground_state": {"method": "r²SCAN", "program": "dft", "energy_above_hull_meV_per_atom": 0, "magnetic_order": "ferromagnetic"}, "notes_on_the_results": {"notes": ["The mean plasma frequency is 4.13 eV for the majority spin and 1.61 eV for the minority spin, which add in squares. In these sums the two spins have 0.11 and 0.24 states per eV and atom, with root-mean-square velocities of 8.87 and 2.38 × 10⁵ m/s. With one relaxation time, the current's spin polarisation is 74%, in favour of the majority spin."]}, "run_times": {"this_property": ["r²SCAN single point with band energies, 3 runs (4 atoms, 16×16×16 k-mesh, spin-polarised): from 27 s (bands at 56 k-points) to 51 s (bands at 320 k-points) on 4 vCPUs (Intel Xeon), summing to 1.9 min.", "BoltzTraP2, band interpolation and Boltzmann transport, 2 runs (4 atoms, 9 bands): 17 s (120 irreducible k-points) and 19 s (56 irreducible k-points) on 4 vCPUs (AMD EPYC).", "Together these used 10 vCPU-minutes."]}}